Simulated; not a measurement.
{"formula": "BaSO3", "space_group": "P2_1/m", "property": "refractive index and optical absorption", "method": {"name": "r²SCAN by independent particles, moved to HSE06's gap, without excitons, local fields, phonons or spin–orbit coupling", "program": "dft", "known_error": "In our tests on 54 crystals with direct gaps over 1.2 eV, it missed the refractive index measured below the gap by 3% on average, while Abbe numbers were about a quarter too high, and absorption near the edge was often only half the measured."}, "notes": ["Coordinates of k are in the reciprocal axes of the conventional cell.", "The remaining notes are on the crystal's structure and ground state.", "The gap in r²SCAN is typically 20 to 30% too narrow, by our tests."], "structure": {"cell": {"a": 4.665, "b": 5.499, "c": 6.637, "beta": 105.99}, "sites": [["Ba", "2e", 0.1579, 0.25, 0.2736], ["S", "2e", 0.4224, 0.25, 0.8252], ["O", "2e", 0.764, 0.25, 0.8702], ["O", "4f", 0.32, 0.0299, 0.6814]], "relaxed_in": "r²SCAN", "starting_structure": "a calculated one from the Open Quantum Materials Database"}, "values": {"refractive_index_at_long_wavelengths": 1.74, "electronic_permittivity": 3.04, "refractive_index_at_589_nm": 1.77, "refractive_index_at_589_nm_by_polarisation": {"at 19° from c": 1.71, "along b": 1.79, "at 35° from a": 1.8}, "birefringence_at_long_wavelengths": 0.086, "birefringence_at_589_nm": 0.089, "abbe_number": 52, "onset_of_direct_absorption_at_1_per_μm_eV": 5.94, "onset_above_band_gap_eV": 0.09, "onset_of_direct_absorption_at_10_per_μm_eV": 6.55, "direct_absorption_at_589_nm_per_μm": 0, "efficiency_of_an_ideal_solar_cell_0.5_μm_thick_by_direct_absorption_percent": 0.0}, "ground_state": {"method": "r²SCAN", "program": "dft", "energy_above_hull_meV_per_atom": 86, "magnetic_order": "none"}, "notes_on_the_results": {"notes": ["Every transition is moved up by 1.01 eV, which makes the least direct gap 5.87 eV, as in HSE06. The band gap in HSE06 is 5.85 eV, and without phonons nothing is absorbed between the two.", "The transition across r²SCAN's least direct gap, at a point near k = (0.5, 0.37, −0.5), is weak: its Kane energy 2|p|²/m is 0.31 eV, as a mean over polarisations. The first transition at that point whose mean Kane energy is 1 eV or more lies 1.36 eV higher.", "Some polarisation reaches 1 per μm at 5.88 eV, and at 6.43 eV all of them do, a spread of 0.55 eV. The first polarisation lies nearly perpendicular to the bc plane and the last at 15° from c, 79° apart.", "Up to 13 eV, the mean ε₂, smoothed by 0.1 eV, has peaks of 2.5 at 8.6 eV, 3.1 at 9.8 eV and 3.0 at 10.8 eV.", "The onsets share the error of HSE06's gap. In our tests on crystals other than halides to which it gave 4 to 6 eV, HSE06 missed 14 measured band gaps by 0.4 eV on average, nearly always too narrow, and 28 edges of absorption by as much, either way."]}, "run_times": {"this_property": ["HSE06 single point with band energies (10 atoms, 36 k-points, bands at 8 k-points): 9 s on 16 vCPUs (AMD EPYC).", "r²SCAN single point with independent-particle optics (10 atoms, 120 k-points, 78 bands, k·p interpolation between the k-points): 25 s on 4 vCPUs (AMD EPYC).", "r²SCAN single point with independent-particle optics (10 atoms, 120 k-points, 1 k-point for the optics, 31 empty bands): 14 s on 4 vCPUs (AMD EPYC).", "Together these used 5.0 vCPU-minutes."]}}